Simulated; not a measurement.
{"formula": "CaMn2Sb2", "space_group": "P-3m1", "property": "shifts of the vibrations at Γ with pressure", "method": {"name": "harmonic modes at Γ, from force constants by displacements in r²SCAN+rVV10, in cells with 1% less and more volume, with the shape and atoms relaxed, in the same magnetic order", "program": "The DFT code, with our own scripts for the modes and their slopes", "known_error": "We haven't tested a magnet's slopes against measurement, but in 14 insulators without moments, half of 62 measured slopes, all under 10 cm⁻¹ per GPa, were met within 0.4."}, "notes": ["A Grüneisen parameter is −d ln ν/d ln V, and a slope is that times the frequency over the bulk modulus, both at zero pressure and 0 K.", "In our tests, two codes' Grüneisen parameters differed by up to 0.15 for lines above 170 cm⁻¹, and mostly by up to 0.4 for those from 90 to 150, and none under 90 was compared. For a line near 90 cm⁻¹ that pressure softens fast, they were −5.9 and −4.4.", "Polar modes are taken at their transverse frequencies.", "The values leave out spin–orbit coupling.", "The remaining notes are on the crystal's structure and ground state.", "A non-collinear magnetic order, of which none was calculated, may be lower.", "Without a U, the gap in r²SCAN+rVV10 of a compound with moments on an open d shell can be several times too narrow.", "With spin–orbit coupling a gap in r²SCAN+rVV10 is usually too narrow, so it needn't be nearer the real one than the gap without.", "r²SCAN+rVV10 can choose the wrong magnetic order, or give one to a crystal that really has none."], "structure": {"cell": {"a": 4.499, "c": 7.406}, "sites": [["Ca", "1a", 0, 0, 0], ["Mn", "2d", "1/3", "2/3", 0.3807], ["Sb", "2d", "1/3", "2/3", 0.7467]], "relaxed_in": "r²SCAN+rVV10", "starting_structure": "a calculated one from the Materials Project"}, "values": {"highest_mode_slope_cm-1_per_GPa": 4.3, "highest_mode_gruneisen_parameter": 0.99, "least_gruneisen_parameter_of_modes_from_50_cm-1": 0.99, "modes": [{"frequency_cm-1": 71, "symmetry": "Eg", "allowed_in": "Raman", "gruneisen_parameter": 1.1, "slope_cm-1_per_GPa": 1.6, "kinetic_energy_and_motion": "Sb 68%, Mn 32%"}, {"frequency_cm-1": 125, "symmetry": "A1g", "allowed_in": "Raman", "gruneisen_parameter": 1.0, "slope_cm-1_per_GPa": 2.5, "kinetic_energy_and_motion": "Sb 78%, Mn 22%"}, {"frequency_cm-1": 146, "symmetry": "Eu", "allowed_in": "infrared", "gruneisen_parameter": 2.2, "slope_cm-1_per_GPa": 6.7, "kinetic_energy_and_motion": "Ca 79%, Mn 21%"}, {"frequency_cm-1": 178, "symmetry": "A2u", "allowed_in": "infrared", "gruneisen_parameter": 1.86, "slope_cm-1_per_GPa": 6.8, "kinetic_energy_and_motion": "Ca 82%, Sb 17%"}, {"frequency_cm-1": 179, "symmetry": "Eg", "allowed_in": "Raman", "gruneisen_parameter": 1.48, "slope_cm-1_per_GPa": 5.5, "kinetic_energy_and_motion": "Mn 68%, Sb 32%; stretches Mn–Sb"}, {"frequency_cm-1": 180, "symmetry": "A1g", "allowed_in": "Raman", "gruneisen_parameter": 1.4, "slope_cm-1_per_GPa": 5.2, "kinetic_energy_and_motion": "Mn 78%, Sb 22%; stretches Mn–Sb"}, {"frequency_cm-1": 188, "symmetry": "Eu", "allowed_in": "infrared", "gruneisen_parameter": 1.55, "slope_cm-1_per_GPa": 6.0, "kinetic_energy_and_motion": "Mn 51%, Sb 38%; stretches Mn–Sb"}, {"frequency_cm-1": 211, "symmetry": "A2u", "allowed_in": "infrared", "gruneisen_parameter": 0.99, "slope_cm-1_per_GPa": 4.3, "kinetic_energy_and_motion": "Mn 72%, Sb 21%; stretches Mn–Sb"}], "bulk_modulus_GPa": 48, "percent_change_of_axes_for_1_percent_of_volume": {"a": 0.32, "c": 0.37}}, "measured": ["Measured: bulk modulus 42 GPa (single crystal, single-crystal XRD in a diamond anvil cell below 5.4 GPa)."], "ground_state": {"method": "r²SCAN+rVV10", "program": "dft", "energy_above_hull_meV_per_atom": 0, "magnetic_order": "antiferromagnetic"}, "notes_on_the_results": {"notes": ["A separate calculation of its harmonic spectrum, by frozen waves, found no imaginary mode at its own wavevectors."]}, "run_times": {"this_property": ["r²SCAN+rVV10 relaxation in a fixed cell, 5 runs (5 atoms, 375 k-points, spin-polarised): from 9 s (1 step) to 15 s (3 steps) on 16 vCPUs (AMD EPYC), summing to 56 s.", "r²SCAN+rVV10 finite-difference Γ-point phonons with their ground state, 3 runs (5 atoms, 240 k-points, spin-polarised): 65 to 95 s each on 16 vCPUs (Intel Xeon), summing to 4.2 min.", "Together these used 82 vCPU-minutes."]}}